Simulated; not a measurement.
{"formula": "Ba2Si5N8", "space_group": "Pmn2_1", "property": "doping limits", "method": {"name": "r²SCAN supercells of the charged native defects, at one k-point, corrected for their size, and set against HSE06's band edges", "program": "VASP 6.6.1, with our DFT code for the band edges and the permittivity, and pydefect 0.10.1 for the correction", "known_error": "Where two crystals' limits differed by 0.75 eV or more, the one with the lower value had reached the higher measured carrier density in 26 of 26 p-type pairs, mostly against three oxides, and 36 of 47 n-type ones, and in wide gaps the limits can be too hopeful by 0.7 eV or more."}, "notes": ["The limits are from vacancies of Ba, Si and N; interstitial Ba, Si and N; the antisites N on Ba, N on Si, Ba on N and Si on N. Of the sites of Si and N, only three each were calculated. Net charges are in brackets, with any spin. With its electrons paired, each is taken at its usual charges, or, if it has none, at growing charges of both signs, up to one that is too great for it, and beyond 4 only as far as its ions' full charges lead. Unpaired electrons are tried where one of those states has a level for them. A listed state needn't be the defect's stable one anywhere in the gap, and at a high charge may include carriers that the host traps beside it. The supercell has 120 atoms, and its images lie 11.7 Å apart. There, at one mean-value k-point, away from Γ, VASP relaxed 176 defect structures with PBEsol, and then, with r²SCAN, each defect's best at each charge that it held. A relaxation stops, often at its first step in the second functional, once it is predicted to gain under 4 meV more in the first or 8 meV in the second, and that gain is counted. One that runs out of steps may have up to 50 meV left. The size correction (after Kumagai and Oba) uses a static permittivity of 10.2 to 12.2 by axis.", "A limit is the Fermi level at which the first of these native defects costs nothing, and says nothing of whether a dopant dissolves or is shallow.", "The remaining notes are on the crystal's structure and ground state.", "The gap in r²SCAN is typically 20 to 30% too narrow, by our tests."], "caution": "Some of these results are doubtful; see the notes after them.", "structure": {"cell": {"a": 5.784, "b": 6.968, "c": 9.387}, "sites": [["Ba", "2a", 0, 0.1201, 0], ["Ba", "2a", 0, 0.1442, 0.3676], ["Si", "2a", 0, 0.5804, 0.9072], ["Si", "2a", 0, 0.6001, 0.4712], ["Si", "2a", 0, 0.9475, 0.6903], ["Si", "4b", 0.2493, 0.6639, 0.1887], ["N", "2a", 0, 0.4235, 0.6031], ["N", "2a", 0, 0.5818, 0.0973], ["N", "2a", 0, 0.8014, 0.8386], ["N", "2a", 0, 0.8242, 0.5327], ["N", "4b", 0.2383, 0.0947, 0.6982], ["N", "4b", 0.2469, 0.554, 0.3611]], "relaxed_in": "r²SCAN", "starting_structure": "a calculated one from the Materials Project"}, "values": {"host_band_gap_eV": 4.13, "p_type_limit_above_valence_band_eV": 0.06, "n_type_limit_below_conduction_band_eV": 0.7, "growth_for_these_limits": "the best for each doping", "are_only_lower_bounds": true}, "ground_state": {"method": "r²SCAN", "program": "our DFT code", "energy_above_hull_meV_per_atom": 0, "magnetic_order": "none"}, "notes_on_the_results": {"notes": ["Aligned by the mean electrostatic potential, HSE06's valence-band top lies 0.63 eV below r²SCAN's, and its conduction-band bottom 0.23 eV above r²SCAN's, whose gap is 3.27 eV with the supercell's settings. The chemical potentials are bounded by the crystal's competing phases, calculated in our DFT code with r²SCAN at 0 K, and by N₂ at 1000 K and 1 bar, with free energies from CODATA and the NIST-JANAF tables. Any lower form of its own formula is ignored.", "p-type limit: 0.06 eV, counted from the valence-band top into the gap. With the Fermi level there, interstitial Si (4+) costs nothing. The mean of this limit and that from DD-RSH-CAM's edge is too near zero to tell whether p-type doping is hindered. This is in the growth that favours p-type doping most, with chemical potentials, counted from the elements at 0 K, of −1.60 eV for Ba, −1.83 eV for Si and −1.03 eV for N, in equilibrium with N₂ gas at 1000 K and 1 bar and solid BaSiN₂ from the Materials Project.", "In that growth, with the Fermi level at the valence-band top, the formation energies, in the order in which the donors would pin it, are −0.23 eV for interstitial Si (4+), 1.63 eV for interstitial Si (3+, spin 1/2), 2.81 eV for Si on N (5+), 0.76 eV for the N vacancy (+), 3.42 eV for Si on N (4+, spin 1/2), 4.64 eV for Ba on N (5+), 2.11 eV for interstitial N (2+, spin 1/2), 5.17 eV for N on Si (4+, spin 1/2), 4.00 eV for Si on N (3+), 4.07 eV for interstitial N (3+), 5.78 eV for Ba on N (4+, spin 1/2), 4.89 eV for Ba on N (3+), 3.60 eV for interstitial Ba (2+), 5.87 eV for N on Si (3+), 5.11 eV for Si on N (2+, spin 1/2), 3.18 eV for interstitial N (+), 6.92 eV for Ba on N (2+, spin 1/2), 6.96 eV for N on Si (2+, spin 1/2), 4.31 eV for N on Ba (+), 6.14 eV for Si on N (+), 6.60 eV for interstitial Ba (+, spin 1/2), 7.31 eV for N on Si (+) and 8.74 eV for Ba on N (+). Where a defect costs more at a greater charge, by these energies it never takes that charge with the Fermi level in the gap. Interstitial Si (4+) has 4 N at 1.71 to 1.79 Å.", "n-type limit: 0.70 eV, counted from the conduction-band bottom into the gap. With the Fermi level there, the Ba vacancy (2−) costs nothing. This is in the growth that favours n-type doping most, with chemical potentials, counted from the elements at 0 K, of −0.82 eV for Ba, −0.28 eV for Si and −2.19 eV for N, in equilibrium with solid BaSiN₂ from the Materials Project and solid Ba₃Si₄ from the Materials Project.", "In that growth, with the Fermi level at the conduction-band bottom, the formation energies, in the order in which the acceptors would pin it, are −1.40 eV for the Ba vacancy (2−), 0.74 eV for the Si vacancy (4−), 1.44 eV for N on Ba (5−), 2.01 eV for interstitial N (3−), 2.02 eV for the Si vacancy (3−, spin 1/2), 2.97 eV for N on Ba (4−, spin 1/2), 2.59 eV for the N vacancy (3−), 2.99 eV for N on Ba (3−), 2.25 eV for the N vacancy (2−, spin 1/2), 6.65 eV for N on Si (5−), 5.85 eV for N on Si (4−, spin 1/2), 3.08 eV for interstitial N (2−, spin 1/2), 5.87 eV for N on Si (3−), 2.05 eV for the N vacancy (−), 4.25 eV for N on Ba (2−, spin 1/2), 2.21 eV for the Ba vacancy (−, spin 1/2), 2.63 eV for Si on N (−), 5.96 eV for N on Si (2−, spin 1/2), 3.41 eV for interstitial N (−), 10.37 eV for Ba on N (3−), 10.28 eV for Ba on N (2−, spin 1/2), 5.90 eV for N on Ba (−), 8.15 eV for N on Si (−) and 8.88 eV for Ba on N (−). Where a defect costs more at a greater charge, by these energies it never takes that charge with the Fermi level in the gap. Around the Ba vacancy (2−), its 9 nearest N (at first 2.69 to 3.16 Å away) move about 0.1 Å outwards, and its nearest Si (at first 3.15 Å away) moves by under 0.05 Å on average.", "HSE06 often falls short in a gap this wide. DD-RSH-CAM, a hybrid whose exact exchange follows the crystal's screening in r²SCAN, puts the band edges 4.9 eV apart, by our DFT code and without spin–orbit coupling. With its edges in place of HSE06's, the same defects would give a p-type limit of 0.50 eV and an n-type limit of 1.04 eV. In our tests on four oxides and nitrides, published n-type limits lay within about 0.2 eV of DD-RSH-CAM's, and three p-type ones between the two hybrids'.", "The N vacancy (3+), the N vacancy (2+), N on Ba (3+), N on Ba (2+), Si on N (7+) and Si on N (6+) are left out, since each doesn't hold that charge here, and takes electrons from the valence band or from distant atoms. N on Si (7−), N on Si (6−), Si on N (3−) and Si on N (2−) are left out, since each doesn't hold that charge here, and gives electrons to the conduction band or to distant atoms. Whether a defect holds a charge was tested only in PBEsol or r²SCAN, so a state that is left out might be held with the Fermi level between r²SCAN's band edge and HSE06's. The p-type limit lies beyond r²SCAN's own band edge, so such a state could pin the Fermi level sooner. One of the runs for each of N on Ba (+), N on Ba (3+), N on Ba (3−), N on Ba (5−) and N on Si (7−) gave no usable energy, so a cheaper form may have been missed. A hole or an electron in a wide orbital that is made of a band's own states is taken to move with that band's edge from r²SCAN to HSE06. The formation energies above include that change, which is 0.63 eV for the Ba vacancy (−, spin 1/2).", "A self-trapped hole in the perfect crystal, which isn't counted here, costs nothing with the Fermi level 0.42 eV above the valence-band top, so by this method it pins the Fermi level there first."]}, "run_times": {"this_property": ["Our DFT code, r²SCAN single point (30 atoms, 24 k-points): 14 s on 4 vCPUs (AMD EPYC).", "Our DFT code, HSE06 single point with band energies (30 atoms, 18 k-points, bands at 2 k-points): 1.9 min on 16 vCPUs (AMD EPYC).", "Our DFT code, r²SCAN single point with band energies (30 atoms, 75 k-points, bands at 4 k-points): 9 s on 16 vCPUs (AMD EPYC).", "Our DFT code, r²SCAN DFPT Γ-point phonons, permittivity and Born charges with their ground state (30 atoms, 24 k-points, further k-points of its own for the field's response): 82 s on 16 vCPUs (AMD EPYC).", "pydefect, finite-size charge corrections, 217 runs: 2 to 5 s each on 4 vCPUs, summing to 10 min.", "Our DFT code, r²SCAN DFPT permittivity and Born charges with their ground state (30 atoms, 24 k-points, further k-points of its own for the field's response): 30 s on 16 vCPUs (AMD EPYC).", "Our DFT code, RPA@r²SCAN dielectric matrix at one q-point with its ground state (30 atoms, 2 k-points, 1,578 empty bands, 150 eV screening cutoff): 57 s on 16 vCPUs (AMD EPYC).", "Our DFT code, DD-RSH-CAM single point (30 atoms, 18 k-points): 99 s on 16 vCPUs (AMD EPYC).", "Our DFT code, DD-RSH-CAM's screened stand-in single point with band energies (30 atoms, 18 k-points, bands at 2 k-points): 1.9 min on 16 vCPUs (AMD EPYC).", "Its runs, timed or not, include those on the perfect crystal, and any on an element, but not those behind its hull of competing phases."]}}